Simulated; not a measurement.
{"formula": "Rb2Cu(CO3)2", "space_group": "Fdd2", "property": "a calculation that gave no result", "of": {"calculation": "magnetocrystalline anisotropy", "settings": {"functional": "r2SCAN", "self-consistent": false}}, "method": {"name": "magnetocrystalline anisotropy, for the crystal as relaxed in r²SCAN+U (U = 3 eV on Cu)", "program": "dft"}, "notes": ["The remaining notes are on the crystal's structure and ground state.", "In our tests on ten oxides and oxychlorides of divalent Cu, the gap in r²SCAN with a U missed measured ones by 0.4 eV on average, and was from 1.0 too narrow to 0.4 too wide.", "r²SCAN+U can choose the wrong magnetic order, or give one to a crystal that really has none."], "caution": "The crystal's structure or ground state is in some doubt; see the notes after the results.", "structure": {"cell": {"a": 11.752, "b": 17.901, "c": 6.478}, "sites": [["Rb", "16b", 0.08, 0.2001, 0], ["Cu", "8a", 0, 0, 0.3129], ["C", "16b", 0.0851, 0.1268, 0.5022], ["O", "16b", 0.0638, 0.0922, 0.6665], ["O", "16b", 0.0823, 0.0935, 0.3232], ["O", "16b", 0.1078, 0.1982, 0.499]], "relaxed_in": "r²SCAN+U (U = 3 eV on Cu)", "starting_structure": "a guess, made by putting other elements into another crystal's structure, and relaxing or resizing it with learned potentials"}, "ground_state": {"method": "r²SCAN+U", "program": "dft", "energy_above_hull_meV_per_atom": 0, "magnetic_order": "antiferromagnetic", "kind_of_order_is_decided_in_this_method": false}, "notes_on_the_results": {"notes": ["The anisotropy is not settled, since the spins' response to spin–orbit coupling could not be solved in second variation. Self-consistent runs, which don't need that response, weren't made.", "The remaining notes are on the crystal's structure and ground state.", "The magnetic order is undecided, since the lowest states are too close to rank with confidence.", "The gap depends on the order: in r²SCAN+U and on the same k-points, another state, with a net moment of 1.0 μB per formula unit, has a gap that is 0.16 eV narrower."]}, "run_times": {"this_calculation": ["r²SCAN single point with force-theorem magnetic anisotropy, stopped by an error (22 atoms, 45 k-points, spin-polarised): 80 s on 16 vCPUs (Intel Xeon).", "r²SCAN single point (22 atoms, 45 k-points, spin-polarised): 22 s on 16 vCPUs (Intel Xeon).", "pymatgen, Ewald sums of magnetic dipoles: 1 s on 4 vCPUs (AMD EPYC).", "Together these used 27 vCPU-minutes."]}}